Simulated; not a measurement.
{"formula": "MgSiP2", "space_group": "I-42d", "property": "cell", "units": {"volume": "Å³ per atom", "a": "Å", "c": "Å"}, "notes": ["A calculated cell leaves out zero-point and thermal expansion, unless its method names them.", "The starting structure is a calculated one from the Open Quantum Materials Database, with 8 atoms in the primitive cell.", "A method without structure_from relaxed the crystal itself. Its time sums all of its runs on this crystal, with any search of magnetic orders. A method with structure_from starts from that ground state, whose runs its time leaves out, and so does one with relaxed_again_from, which then relaxes the crystal by its own method. Runs on elements and free atoms, which many crystals share, are mostly left out too. Machines differ, so like runs' times can differ severalfold. K-points are counted before symmetry."], "calculated": {"the local density approximation": [{"method": "LDA", "program": "our DFT code", "values": {"volume": 20.26, "a": 5.68, "c": 10.051}, "vCPU_hours": 0.061, "longest_run": "Our DFT code, LDA relaxation (8 atoms, 75 k-points, 4 steps): 21 s on 4 vCPUs (Intel Xeon)"}], "GGAs": [{"method": "AM05", "program": "VASP 6.6.1", "values": {"volume": 20.79, "a": 5.736, "c": 10.111}}, {"method": "BLYP", "program": "our DFT code", "values": {"volume": 21.93, "a": 5.768, "c": 10.546}, "vCPU_hours": 0.087, "longest_run": "Our DFT code, BLYP relaxation (8 atoms, 75 k-points, 7 steps): 38 s on 4 vCPUs (Intel Xeon)"}, {"method": "PBE", "program": "VASP 6.6.1", "values": {"volume": 21.2, "a": 5.749, "c": 10.26}}, {"method": "PBE", "program": "our DFT code", "values": {"volume": 21.19, "a": 5.752, "c": 10.248}, "vCPU_hours": 0.053, "longest_run": "Our DFT code, PBE relaxation (8 atoms, 75 k-points, 4 steps): 14 s on 4 vCPUs (Intel Xeon)"}, {"method": "PBEsol", "program": "our DFT code", "values": {"volume": 20.7, "a": 5.734, "c": 10.073}, "vCPU_hours": 0.058, "longest_run": "Our DFT code, PBEsol relaxation (8 atoms, 75 k-points, 5 steps): 18 s on 4 vCPUs (Intel Xeon)"}, {"method": "PBEsol", "program": "VASP 6.6.1", "values": {"volume": 20.73, "a": 5.734, "c": 10.088}}, {"method": "revPBE", "program": "our DFT code", "values": {"volume": 21.55, "a": 5.782, "c": 10.313}, "vCPU_hours": 0.056, "longest_run": "Our DFT code, revPBE relaxation (8 atoms, 75 k-points, 5 steps): 19 s on 4 vCPUs (Intel Xeon)"}, {"method": "RPBE", "program": "our DFT code", "values": {"volume": 21.66, "a": 5.789, "c": 10.341}, "vCPU_hours": 0.062, "longest_run": "Our DFT code, RPBE relaxation (8 atoms, 75 k-points, 5 steps): 20 s on 4 vCPUs (Intel Xeon)"}], "GGAs with dispersion forces": [{"method": "BEEF-vdW", "program": "VASP 6.6.1", "values": {"volume": 21.17, "a": 5.736, "c": 10.296}}, {"method": "optB86b-vdW", "program": "VASP 6.6.1", "values": {"volume": 20.95, "a": 5.735, "c": 10.194}}, {"method": "optB88-vdW", "program": "VASP 6.6.1", "values": {"volume": 21.1, "a": 5.725, "c": 10.304}}, {"method": "PBE+D3", "program": "our DFT code", "values": {"volume": 20.43, "a": 5.71, "c": 10.025}, "vCPU_hours": 0.061, "longest_run": "Our DFT code, PBE+D3 relaxation (8 atoms, 75 k-points, 6 steps): 20 s on 4 vCPUs (Intel Xeon)"}, {"method": "rev-vdW-DF2", "program": "VASP 6.6.1", "values": {"volume": 20.99, "a": 5.733, "c": 10.216}}, {"method": "revPBE+D3", "program": "our DFT code", "values": {"volume": 19.97, "a": 5.719, "c": 9.769}, "vCPU_hours": 0.066, "longest_run": "Our DFT code, revPBE+D3 relaxation (8 atoms, 75 k-points, 6 steps): 23 s on 4 vCPUs (Intel Xeon)"}, {"method": "rVV10", "program": "VASP 6.6.1", "values": {"volume": 21.29, "a": 5.732, "c": 10.369}}, {"method": "vdW-DF-cx", "program": "VASP 6.6.1", "values": {"volume": 20.88, "a": 5.75, "c": 10.104}}, {"method": "vdW-DF2", "program": "VASP 6.6.1", "values": {"volume": 22.01, "a": 5.776, "c": 10.554}}, {"method": "vdW-DF3-opt2", "program": "VASP 6.6.1", "values": {"volume": 20.91, "a": 5.727, "c": 10.2}}], "meta-GGAs": [{"method": "LAK", "program": "VASP 6.6.1", "values": {"volume": 21.02, "a": 5.703, "c": 10.342}}, {"method": "MS2", "program": "VASP 6.6.1", "values": {"volume": 20.69, "a": 5.701, "c": 10.187}}, {"method": "OFR2", "program": "VASP 6.6.1", "values": {"volume": 20.65, "a": 5.697, "c": 10.178}}, {"method": "revTPSS", "program": "VASP 6.6.1", "values": {"volume": 20.89, "a": 5.758, "c": 10.078}}, {"method": "r²SCAN", "program": "our DFT code", "values": {"volume": 20.86, "a": 5.721, "c": 10.195}, "vCPU_hours": 0.041, "longest_run": "Our DFT code, r²SCAN single point (8 atoms, 75 k-points, spin-polarised): 11 s on 4 vCPUs (AMD EPYC)"}, {"method": "r²SCAN", "program": "VASP 6.6.1", "values": {"volume": 20.8, "a": 5.714, "c": 10.192}}, {"method": "r²SCAN", "program": "ABINIT 10.8.3", "values": {"volume": 20.85, "a": 5.725, "c": 10.178}}, {"method": "r²SCAN+D3", "program": "our DFT code", "values": {"volume": 20.55, "a": 5.699, "c": 10.123}, "vCPU_hours": 0.1, "longest_run": "Our DFT code, r²SCAN+D3 relaxation (8 atoms, 75 k-points, 4 steps): 28 s on 4 vCPUs (Intel Xeon)"}, {"method": "r²SCAN+D4", "program": "our DFT code", "values": {"volume": 20.65, "a": 5.706, "c": 10.148}, "vCPU_hours": 0.11, "longest_run": "Our DFT code, r²SCAN+D4 relaxation (8 atoms, 75 k-points, 4 steps): 28 s on 4 vCPUs (Intel Xeon)"}, {"method": "r²SCAN+rVV10", "program": "our DFT code", "values": {"volume": 20.73, "a": 5.715, "c": 10.152}, "vCPU_hours": 0.2, "longest_run": "Our DFT code, r²SCAN+rVV10 relaxation (8 atoms, 75 k-points, 4 steps): 66 s on 4 vCPUs (Intel Xeon)"}, {"method": "r²SCAN-L", "program": "VASP 6.6.1", "values": {"volume": 20.65, "a": 5.684, "c": 10.228}}, {"method": "SCAN", "program": "VASP 6.6.1", "values": {"volume": 20.7, "a": 5.701, "c": 10.188}}], "hybrid functionals": [{"method": "B3LYP", "program": "our DFT code", "values": {"volume": 21.36, "a": 5.731, "c": 10.404}, "vCPU_hours": 0.4, "longest_run": "Our DFT code, B3LYP relaxation (8 atoms, 32 k-points, 4 steps): 51 s on 16 vCPUs (AMD EPYC)"}, {"method": "HSE06", "program": "our DFT code", "values": {"volume": 20.81, "a": 5.718, "c": 10.185}, "vCPU_hours": 0.29, "longest_run": "Our DFT code, HSE06 relaxation (8 atoms, 32 k-points, 3 steps): 28 s on 16 vCPUs (AMD EPYC)"}, {"method": "HSE06", "program": "VASP 6.6.1", "values": {"volume": 20.74, "a": 5.716, "c": 10.157}}, {"method": "HSE06+D3", "program": "our DFT code", "values": {"volume": 20.04, "a": 5.666, "c": 9.989}, "vCPU_hours": 1.2, "longest_run": "Our DFT code, HSE06+D3 relaxation (8 atoms, 32 k-points, 4 steps): 2.3 min on 16 vCPUs (AMD EPYC)"}, {"method": "HSEsol", "program": "our DFT code", "values": {"volume": 20.49, "a": 5.7, "c": 10.094}, "vCPU_hours": 0.93, "longest_run": "Our DFT code, HSEsol relaxation (8 atoms, 32 k-points, 4 steps): 2.3 min on 16 vCPUs (AMD EPYC)"}, {"method": "PBE0", "program": "our DFT code", "values": {"volume": 20.77, "a": 5.715, "c": 10.173}, "vCPU_hours": 0.45, "longest_run": "Our DFT code, PBE0 relaxation (8 atoms, 32 k-points, 4 steps): 55 s on 16 vCPUs (Intel Xeon)"}, {"method": "r²SCAN0", "program": "our DFT code", "values": {"volume": 20.64, "a": 5.704, "c": 10.152}, "vCPU_hours": 0.37, "longest_run": "Our DFT code, r²SCAN0 relaxation (8 atoms, 32 k-points, 4 steps): 44 s on 16 vCPUs (Intel Xeon)"}, {"method": "r²SCANh", "program": "our DFT code", "values": {"volume": 20.77, "a": 5.714, "c": 10.176}, "vCPU_hours": 0.46, "longest_run": "Our DFT code, r²SCANh relaxation (8 atoms, 32 k-points, 4 steps): 52 s on 16 vCPUs (Intel Xeon)"}]}}